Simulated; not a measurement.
{"step": "SiH3SiH2SiH2* → SiH3SiH2* + SiH2*", "face": "CoSi₂(110)", "about": "Part of a network of reactions for the thermal atomic layer deposition of CoSi2 on itself. The slab was cut from the crystal at rev-vdW-DF2's lattice (a = 5.349 Å), and is 7.6 Å thick, with its lowest 60% of atoms held and Co and Si outermost. In rev-vdW-DF2 its surface energy is 16% above that of the lowest face that was tried, (111), at chemical potentials midway between those of the film's equilibria with its two neighbouring solids. In rev-vdW-DF2's tests of this slab with Cl, CO and an adatom, a finer k-mesh than the energies' moved an energy of adsorption by up to 0.03 eV (1.8%), a wider cell (where the site was the same) by 0.02 eV (1.3%), and more held layers by 0.03 eV (1.8%), where the percentages are of those energies' mean size.", "method": "Plane-wave PAW DFT in our DFT code. rev-vdW-DF2 made the structures and vibrations, from starts that learned potentials proposed, and r²SCAN+rVV10, optB88-vdW and RPBE are single points on those structures. optB88-vdW is close kin to rev-vdW-DF2, so their agreement shows little, and RPBE has no dispersion, so it binds large fragments too weakly. A star marks what is adsorbed. Each fragment is alone in its cell on a clean face, where a film that grows is crowded and rough. Energies are electronic, with no zero-point energy unless they say so. The slab is Co30Si60, with its lowest 54 atoms held, in a cell of 1.21 nm² by 25 Å, with a dipole correction. Its k-mesh is 2×2 shifted for structures and 3×3 shifted for energies, which are extrapolated from a Gaussian smearing of 0.2 eV. Each energy had a search for lower electronic states. rev-vdW-DF2's also tested for a magnet, and the other methods have spin only where it found one. Wavenumbers are with the slab held still, so by the reduced mass the stretch of a bond to one of its atoms is too low, by up to about half where that atom is much the lighter. Reactants and products are each at their lowest found, and apart, from runs that aren't among those timed here. Atoms count as bonded within 1.22 times the sum of their covalent radii plus 0.1 Å, and hollows of different stacking aren't told apart.", "search": "The learned potential PET-MAD began 18 scans and 40 guesses with the bonds half made, and refined the lowest, which it also tried at 24 other places. Another learned potential climbed from 32 copies of the lowest tops. A second search began from a low pose of SiH3SiH2SiH2* that DFT had relaxed, and DFT also tried pulling that apart. DFT tried 1 of the lowest paths, and a lower one may exist. Moves between sites and conformers are taken to be faster than the step. One calculator jumped between all these structures, which is the likely cause of any warning on its trajectory's energy.", "known_errors": ["Against 15 barriers of small molecules on Ru, Rh, Ir and NiAl, derived from measurements (three are those of functionals that match molecular beams, one of them RPBE), the mean absolute error was 0.41 eV (46% of the mean size) in rev-vdW-DF2, 0.50 (55%) in r²SCAN+rVV10, 0.35 (39%) in optB88-vdW and 0.16 (18%) in RPBE. On average rev-vdW-DF2 put the 7 from the gas 0.56 eV (77%) too low, the 5 splittings on the surface 0.29 eV (31%) too low and the 3 recombinations 0.28 eV (22%) too high. In rev-vdW-DF2, 29 differences between them of over 0.2 eV (0.87 on average) were 58% off, and 86% had the right sign. So rev-vdW-DF2 missed our pass mark (0.2 eV and 25%, with differences under 50% off and 85% right in sign). RPBE met it. Trends between faces are barely tested. No measured case had a halogen, a precursor or a large ligand, or was on Mo or a silicide.", "A random 162 steps were searched again on PET-MAD alone, about three times as hard and from another seed. In rev-vdW-DF2 its top was over 0.1 eV lower (about 14% of a typical barrier) in 24, and that much higher in 11. Only 10 of the lower ones were converged saddles that lead to the products, and those were at most 0.5 eV lower.", "As a test of the program alone, VASP made r²SCAN+rVV10 single points on the same structures for 1099 steps of smaller fragments without spin. Its barriers differed from our DFT code's by a mean 0.004 eV (0.6% of their mean size), and by at most 0.03."], "outcome": "The top is a saddle that was converged on DFT's forces, with a negative curvature along its mode. DFT relaxations from its two sides gave the structures before and after it. Those could stop at 0.05 eV/Å, so either may be a shelf and no true minimum.", "top_above_the_reactants_eV": {"r²SCAN+rVV10": 0.9, "optB88-vdW": 0.5, "RPBE": 0.47}, "reaction_energy_eV": {"rev-vdW-DF2": -0.45, "r²SCAN+rVV10": -0.57, "optB88-vdW": -0.42, "RPBE": -0.5, "range": "0.15 eV, 31% of their mean size (0.15 eV without RPBE)", "signs": "agree"}, "rates": {"about": "By transition-state theory, at kT/h over the highest in free energy of the top and the two sides, with no tunnelling, diffusion or count of equivalent paths. Where two fragments meet, a constant is per site, and is to be multiplied by both coverages. The adsorbate's atoms vibrate harmonically on a rigid slab, with imaginary modes and those under 50 cm⁻¹ raised to that, which understates the entropy of what is loosely bound.", "°C": [200, 300, 400], "forward": {"rev-vdW-DF2_zero_point_change_to_the_top_eV": 0.09, "rev-vdW-DF2_prefactor_over_the_top_at_300_°C_per_s": "1.6e+13", "log10_rate_constant_per_s": {"rev-vdW-DF2": [4.9, 6.3, 7.3], "r²SCAN+rVV10": [2.7, 4.5, 5.8], "optB88-vdW": [7.0, 8.1, 8.8], "RPBE": [7.2, 8.3, 9.0], "range": [4.5, 3.8, 3.2], "range_without_RPBE": [4.3, 3.6, 3.0]}}, "backward": {"rev-vdW-DF2_zero_point_change_to_the_top_eV": 0.05, "rev-vdW-DF2_prefactor_over_the_top_at_300_°C_per_s": "4.5e+13", "log10_rate_constant_per_s": {"rev-vdW-DF2": [0.9, 3.2, 4.8], "r²SCAN+rVV10": [-2.5, 0.3, 2.3], "optB88-vdW": [3.3, 5.2, 6.5], "RPBE": [2.7, 4.6, 6.0], "range": [5.8, 4.9, 4.2], "range_without_RPBE": [5.8, 4.9, 4.2]}}}, "in_rev-vdW-DF2": {"apart": {"SiH3SiH2SiH2*": "Si to 1 Co and 1 Si (×3); H to 1 Co (×3)", "SiH2*": "Si to 1 Co and 2 Si; H to 1 Co", "SiH3SiH2*": "Si to 1 Co and 1 Si; H to 1 Co (×2); Si to 1 Co and 2 Si"}, "along_the_path": {"before": {"eV_against_the_top_on_the_structures_mesh": -0.2, "parting_Si1–Si4_Å": 2.85, "bonded": "Si to 1 Co and 1 Si; Si to 2 Co and 2 Si; H to 1 Co"}, "top": {"eV_against_the_top_on_the_structures_mesh": 0.0, "parting_Si1–Si4_Å": 3.37, "bonded": "Si to 1 Co and 1 Si; Si to 1 Co and 2 Si; H to 1 Co"}, "after": {"eV_against_the_top_on_the_structures_mesh": -0.47, "parting_Si1–Si4_Å": 4.21, "bonded": "Si to 1 Co and 2 Si; Si to 1 Co and 1 Si; H to 1 Co"}}, "at_the_top": {"bonds_to_the_slab_Å": {"Si1–Co(s)": [2.28], "Si1–Si(s)": [2.34], "Si4–Co(s)": [2.35], "Si4–Si(s)": [2.39, 2.87], "H5–Co(s)": [1.59]}, "own_bonds_Å": {"Si1–H2": 1.5, "Si1–H3": 1.49, "Si4–H5": 1.71, "Si4–H6": 1.5, "Si4–Si7": 2.36, "Si7–H8": 1.5, "Si7–H9": 1.49, "Si7–H10": 1.49}, "bader_charge_e": 0.27, "bader_charges_e": {"Si1": 1.44, "Si4": 1.1, "Si7": 2.02}, "work_function_eV": {"clean": 5.09, "with_it": 4.84}, "d_band_centre_of_the_bonded_atoms_when_clean_eV": -1.17, "largest_move_of_a_slab_atom_Å": 0.22, "wavenumbers_cm-1": "57i 66 83 98 127 148 191 259 328 379 416 458 464 473 487 552 587 729 831 897 901 907 1036 1575 2053 2105 2131 2135 2151 2159", "structure_Å": "Si1 0.00 0.00 1.89; H2 0.88 -0.32 3.06; H3 -1.40 0.15 2.38; Si4 0.68 3.30 2.02; H5 -0.33 4.65 1.74; H6 -0.26 2.49 2.87; Si7 2.40 4.06 3.45; H8 1.84 4.29 4.82; H9 3.48 3.04 3.53; H10 2.95 5.34 2.91; Co(s) 0.94 1.10 0.13; Si(s) 0.40 -1.36 0.03; Co(s) -0.21 4.44 0.17; Si(s) 1.78 3.19 -0.10; Si(s) -1.03 2.26 -0.03"}}, "doubts": ["Some of these results are doubtful; see the notes after them."], "notes_on_the_results": {"doubts": ["SiH3SiH2SiH2* is 0.46 eV higher in rev-vdW-DF2 in the lowest pose found with no bond past the usual limit.", "SiH3SiH2* is 0.27 eV higher in rev-vdW-DF2 in the lowest pose found with no bond past the usual limit."]}, "run_times": ["a search for a fragment's poses with the learned potential PET-MAD (100 atoms): 1,630 s on 16 vCPUs (Intel Xeon).", "a search for a step's saddles with the learned potential PET-MAD, 2 runs (100 atoms): 1,769 to 2,863 s each on 16 vCPUs (AMD EPYC, Intel Xeon).", "rev-vdW-DF2 search for a saddle and its ends in our DFT code, with the learned potential PET-MAD choosing the steps, 3 runs (100 atoms): 527 to 2,513 s each on 16 vCPUs (AMD EPYC, Intel Xeon).", "rev-vdW-DF2 relaxation of a slab in our DFT code (90 atoms): 25 s on 16 vCPUs (AMD EPYC).", "rev-vdW-DF2 single point on a slab in our DFT code, with a search for lower electronic states, 3 runs (90 to 100 atoms): 59 to 519 s each on 16 vCPUs (AMD EPYC, Intel Xeon).", "r²SCAN+rVV10 single point on a slab in our DFT code, with a search for lower electronic states, 2 runs (90 to 100 atoms): 132 to 151 s each on 16 vCPUs (AMD EPYC).", "optB88-vdW single point on a slab in our DFT code, with a search for lower electronic states, 2 runs (90 to 100 atoms): 72 to 154 s each on 16 vCPUs (Intel Xeon).", "RPBE single point on a slab in our DFT code, with a search for lower electronic states, 2 runs (90 to 100 atoms): 38 to 116 s each on 16 vCPUs (AMD EPYC, Intel Xeon).", "searches for saddles and their ends with a learned potential, and not DFT (100 atoms): 23 s on one shared H100.", "rev-vdW-DF2 force constants of an adsorbate by finite differences in our DFT code, 2 runs (100 atoms): 277 to 545 s each on 16 vCPUs (AMD EPYC, Intel Xeon)."]}